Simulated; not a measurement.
{"formula": "Mg3Ag7Ga2", "space_group": "I4/mmm", "property": "plasma frequency and Fermi velocity", "method": {"name": "r²SCAN", "program": "The DFT code and BoltzTraP2 26.3.1", "known_error": "In our tests on 28 metals, its plasma frequencies missed the measured ones by 13% in the median and were mostly too high, most of all in the magnets Fe and FeSn, at 1.7 and 2.6 times the measured."}, "notes": ["BoltzTraP2 interpolated the bands from 1872 irreducible k-points. The sums over the Fermi surface are at 300 K, without spin–orbit coupling. The plasma frequency is Drude's, unscreened. All electrons are taken to have one mean free path λ, which isn't calculated. Correlations that make electrons heavier are left out."], "caution": "The crystal's structure or ground state is in some doubt; see the notes after the results.", "values": {"plasma_frequency_eV": 7.2, "rms_fermi_velocity_1e5_m_per_s": 11.6, "resistivity_times_mean_free_path_1e-16_ohm_m2": 11.3, "lowest_plasma_frequency_eV": 7.16, "highest_plasma_frequency_eV": 7.26, "resistivity_times_mean_free_path_along_best_axis_1e-16_ohm_m2": 11.2, "resistivity_times_mean_free_path_along_worst_axis_1e-16_ohm_m2": 11.4}, "structure": {"cell": {"a": 4.209, "c": 23.417}, "sites": [["Mg", "2a", 0, 0, 0], ["Mg", "4e", 0, 0, 0.1677], ["Ag", "2b", 0, 0, 0.5], ["Ag", "4d", 0, 0.5, 0.25], ["Ag", "8g", 0, 0.5, 0.0859], ["Ga", "4e", 0, 0, 0.3317]], "relaxed_in": "r²SCAN", "starting_structure": "a calculated one from the Alexandria database"}, "ground_state": {"method": "r²SCAN", "program": "dft", "energy_above_hull_meV_per_atom": 14, "magnetic_order": "none"}, "notes_on_the_results": {"notes": ["The plasma frequency is 7.16 eV in the ab plane and 7.26 along c, with a root mean square of 7.20. On their own k-mesh, these sums have 0.26 states per eV and atom at the Fermi level.", "The resistivity times λ is 11.2 × 10⁻¹⁶ Ω m² in the ab plane and 11.4 along c, with a harmonic mean of 11.3.", "The remaining notes are on the crystal's structure and ground state.", "Another structure of this formula, one built by analogy with a form of Mg₃Ag₇Al₂, in space group I4/mmm too but with its atoms arranged differently, lies 8 meV per atom below the crystal."]}, "run_times": {"this_property": ["r²SCAN single point with band energies (12 atoms, 256 k-points, bands at 51 k-points): 23 s on 4 vCPUs (AMD EPYC).", "r²SCAN single point with band energies, 10 runs (12 atoms, 256 k-points): from 11 s (bands at 106 k-points) to 38 s (bands at 641 k-points) on 16 vCPUs (AMD EPYC), summing to 4.1 min.", "BoltzTraP2, band interpolation and Boltzmann transport, 5 runs (12 atoms, 7 bands): from 12 s (51 irreducible k-points) to 33 s (1,872 irreducible k-points) on 4 vCPUs (Intel Xeon), summing to 97 s.", "Together these used 74 vCPU-minutes."]}}